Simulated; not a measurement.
{"formula": "Na3Tl3FeO8", "space_group": "C2/m", "property": "electric field gradients and quadrupole couplings", "method": {"name": "r²SCAN", "program": "dft", "known_error": "In our tests on 74 crystals, none a known magnet or with a U, 83 quadrupole couplings lay typically 10% from the measured ones, but small ones can be far off, and in four salts with nearly degenerate d orbitals Fe's Mössbauer splittings were mostly 1.6 to 3 times too large."}, "notes": ["The gradients are for atoms at rest. Vzz is the tensor's principal value of largest size. A coupling is the size of eQVzz/h, for the isotope's tabulated quadrupole moment Q (Stone, IAEA, INDC(NDS)-0833, 2021). A site's number counts its element's sites in the structure's order.", "Spin–orbit coupling is left out, which can move the gradients at and beside Tl. In our tests it moved some heavy elements' by next to nothing, and Bi's in Bi₂Se₃ by over half.", "We haven't compared a gradient at Tl1 and Tl2 with measurement, so the known error doesn't cover it.", "The gradients are those of the magnetic state, whose order, uneven filling of the orbitals or slight distortion can give a site a gradient or an asymmetry that the structure's symmetry forbids. Where it makes a site's atoms differ, the largest is given. An NQR line leaves out the hyperfine field of that order, which would split it.", "The remaining notes are on the crystal's structure and ground state.", "r²SCAN can choose the wrong magnetic order, or give one to a crystal that really has none."], "caution": "The crystal's structure or ground state is in some doubt; see the notes after the results.", "values": {"sites": {"Na1": {"Vzz_1e21_V_per_m2": -1.42, "asymmetry": 0.29, "Vzz_axis": "along c", "isotope": "23Na", "quadrupole_coupling_size_MHz": 3.57, "highest_NQR_line_MHz": 1.81}, "Na2": {"Vzz_1e21_V_per_m2": 0.63, "asymmetry": 0.49, "Vzz_axis": "at 89° to its shortest bond (to O)", "isotope": "23Na", "quadrupole_coupling_size_MHz": 1.57, "highest_NQR_line_MHz": 0.817}, "Tl1": {"Vzz_1e21_V_per_m2": 25.0, "asymmetry": 0.09}, "Tl2": {"Vzz_1e21_V_per_m2": 28.8, "asymmetry": 0.68}, "Fe": {"Vzz_1e21_V_per_m2": 3.18, "asymmetry": 0.38}, "O1": {"Vzz_1e21_V_per_m2": -5.91, "asymmetry": 0.24, "isotope": "17O", "quadrupole_coupling_size_MHz": 3.66, "highest_NQR_line_MHz": 1.08}, "O2": {"Vzz_1e21_V_per_m2": 2.51, "asymmetry": 0.76, "isotope": "17O", "quadrupole_coupling_size_MHz": 1.56, "highest_NQR_line_MHz": 0.429}, "O3": {"Vzz_1e21_V_per_m2": 5.39, "asymmetry": 0.42, "isotope": "17O", "quadrupole_coupling_size_MHz": 3.34, "highest_NQR_line_MHz": 0.97}}}, "structure": {"cell": {"a": 11.532, "b": 6.506, "c": 6.606, "beta": 124.2}, "sites": [["Na", "2a", 0, 0, 0], ["Na", "4e", 0.25, 0.25, 0], ["Tl", "2d", 0, 0.5, 0.5], ["Tl", "4f", 0.25, 0.25, 0.5], ["Fe", "2c", 0, 0, 0.5], ["O", "4i", 0.2352, 0, 0.7102], ["O", "4i", 0.2646, 0, 0.2743], ["O", "8j", 0.0008, 0.2041, 0.3024]], "relaxed_in": "r²SCAN", "starting_structure": "a calculated one from the Alexandria database"}, "ground_state": {"method": "r²SCAN", "program": "dft", "energy_above_hull_meV_per_atom": 47, "magnetic_order": "antiferromagnetic", "kind_of_order_is_decided_in_this_method": false}, "notes_on_the_results": {"notes": ["The remaining notes are on the crystal's structure and ground state.", "The magnetic order is undecided, since the lowest states are too close to rank with confidence.", "The gap depends on the order: in r²SCAN and on the same k-points, another state, with a net moment of 4.0 μB per formula unit, has a gap that is 0.10 eV narrower.", "Without a U, the gap in r²SCAN of a compound with moments on an open d shell can be several times too narrow."]}, "run_times": {"this_property": ["r²SCAN single point with electric field gradients (30 atoms, 108 k-points, spin-polarised): 32 s on 16 vCPUs (Intel Xeon)."]}}